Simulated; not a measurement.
{"formula": "Sc3Ru2PtGa3", "space_group": "P-62m", "property": "optical response and colour of a metal", "method": {"name": "r²SCAN", "program": "dft", "known_error": "In our tests on 21 metals, its reflectance near 633 nm missed the measured one by 4 percentage points in the median, but by 19 to 28 in copper, TiN and AuAl₂, and in an earlier test by 38 in VN."}, "notes": ["The spectrum is that of independent particles, without local fields or spin–orbit coupling. The free electrons' damping isn't calculated, but taken as 0.1 eV. The transitions between bands are smeared by 0.1 eV, and their lifetimes, which would smooth peaks and dips, are left out.", "A reflectance is a flat surface's at normal incidence, and the colour is that of its mirror reflection in daylight. They and ε are means over polarisations. The film is free-standing and has that mean ε, and the sunlight is AM1.5G. The sphere is far smaller than the wavelength, and a value for a range is a mean over photon energy. The dip is the lowest clear local minimum from 390 to 750 nm, and its place is only rough.", "The lowest plasmon is taken as the first energy at which ε₁ rises through zero with an ε₂ under 2, or under 5 if that zero is sharp. The strongest peak of energy loss can lie far higher. Over 8 eV ε₁ often grazes zero, so the plasmon can be many eV wide, and another zero could have counted. Its energy hasn't been tested against measurement."], "structure": {"cell": {"a": 7.093, "c": 3.486}, "sites": [["Sc", "3f", 0.3981, 0, 0], ["Ru", "2d", "1/3", "2/3", 0.5], ["Pt", "1a", 0, 0, 0], ["Ga", "3g", 0.727, 0, 0.5]], "relaxed_in": "r²SCAN", "starting_structure": "a calculated one from the Open Quantum Materials Database"}, "values": {"unscreened_plasma_energy_of_free_electrons_eV": 3.64, "least_unscreened_plasma_energy_over_polarisations_eV": 2.77, "polarisation_of_plasmon_and_onset": "along c", "lowest_plasmon_eV": 12.68, "interband_onset_eV": null, "reflectance_percent": {"450 nm": 58, "550 nm": 49, "633 nm": 46, "650 nm": 48}, "permittivity_at_633_nm": {"ε1": 2.2, "ε2": 14}, "dip_in_reflectance": {"wavelength_nm": 610, "reflectance_percent": 44}, "interband_ε2": {"0.5 eV": 70, "0.75 eV": 82, "1 eV": 48, "1.25 eV": 29, "1.5 eV": 16, "2 eV": 14, "3 eV": 14, "5 eV": 9.1}, "colour_CIELAB": {"L*": 75, "a*": -1, "b*": -7, "C*": 7}, "sunlight_absorbed_by_an_opaque_piece_percent": 40, "daylight_through_a_10_nm_film_percent": 24, "width_of_hyperbolic_range_eV": 0.0, "absorption_of_a_small_sphere_in_water_um2_per_um3": {"400 to 700 nm": 14, "700 to 1350 nm": 6.1}, "mean_interband_ε2_from_800_to_2500_nm": 49}, "ground_state": {"method": "r²SCAN", "program": "dft", "energy_above_hull_meV_per_atom": 76, "magnetic_order": "none"}, "notes_on_the_results": {"notes": ["The free electrons' plasma energy is 3.64 eV (2.8 across c and 4.9 along c). The plasmon is given for light polarised along c, where the crystal conducts best. That polarisation's ε₁ first rises through zero at 1.52 eV, but with an ε₂ of 11 that is too damped to count as a plasmon. The lowest zero that is sharp, or has little loss, is the plasmon at 12.68 eV.", "Up to 8 eV, the mean ε₂ of the transitions between bands has a local peak of 22 at 2.5 eV. For light polarised along c, the ε₂ of the transitions between bands is already over 1 at 0.3 eV, the lowest energy that is looked at, so no onset is given. A clear window, in which it stays under 1 just above the plasmon, is looked for only where the plasmon lies under 5 eV.", "Between 0.5 and 5 eV, a small sphere of it in water absorbs with its most prominent peak at 1.92 eV, where its cross-section for each volume is 13 μm² per μm³ and ε is −0.19 + 13i for the polarisation that absorbs most. By 5 eV that cross-section has risen further, to 53. The sphere's plasmon needs ε₁ near −3.5 and a small ε₂.", "From 3.30 eV to 3.92 eV, ε₁ is negative for one polarisation and positive for another, and that is the widest of several such stretches. But to count as hyperbolic it has to be larger in size than ε₂ in both, and no such range is 0.05 eV wide. Within that stretch it comes nearest at 3.40 eV, where ε is −2.0 + 14i across c and 1.9 + 11i along c."]}, "run_times": {"this_property": ["r²SCAN single point with independent-particle optics (9 atoms, 468 k-points, 138 bands, k·p interpolation between the k-points): 97 s on 4 vCPUs (AMD EPYC)."]}}